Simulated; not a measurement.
{"formula": "Bi12SiO20", "space_group": "I23", "property": "the gap and the moments in a hybrid functional", "method": {"name": "a hybrid functional, starting from the crystal as relaxed in r²SCAN", "program": "dft", "settings": {"hybrid": "r2SCAN0"}, "run_in": "r²SCAN0", "as_run": ["The DFT code calculated the crystal as relaxed in r²SCAN, with no atom moved, in r²SCAN0, which has 25% exact exchange at every range, with the rest of exchange and correlation from r²SCAN."], "in_general": "Bands and any moments are made self-consistent in the hybrid from the ground state's magnetic order, with atoms held and without spin–orbit coupling. The less a crystal screens, the more exact exchange it needs. In our tests against 125 nonmagnetic solids' measured gaps, HSE06 was mostly nearer where PBE0 gave under 5 eV, which averaged 0.5 too wide. PBE0 was nearer above. Beyond 6.5 eV both fell short. The DFT code gives the levels and the moments, and our own scripts find the band edges among them.", "caveats": ["Spin–orbit coupling, which is left out, may narrow this gap. In our tests on 266 insulators with bismuth, pooled over methods from PBE and r²SCAN to hybrids and G₀W₀, it took 0.45 eV off the gap in the median, and up to 1.7."]}, "notes": ["The DFT code calculated the crystal as relaxed in r²SCAN, with no atom moved, in r²SCAN0, which has 25% exact exchange at every range, with the rest of exchange and correlation from r²SCAN."], "structure": {"cell": {"a": 10.147}, "sites": [["Bi", "24f", 0.0162, 0.1759, 0.3178], ["Si", "2a", 0, 0, 0], ["O", "8c", 0.1972, 0.1972, 0.1972], ["O", "8c", 0.4061, 0.4061, 0.4061], ["O", "24f", 0.0136, 0.3667, 0.7503]], "relaxed_in": "r²SCAN", "starting_structure": "a measured one from the Crystallography Open Database"}, "values": {"band_gap_by_r²SCAN0_in_eV": 4.6}, "notes_on_the_results": {"notes": ["Band gap (r²SCAN0): 4.60 eV, indirect, from Γ to H. The least direct gap is 4.92 eV, at a point near k = (0.6, 0, 0). Spin–orbit coupling, which is left out, may narrow this gap. In our tests on 266 insulators with bismuth, pooled over methods from PBE and r²SCAN to hybrids and G₀W₀, it took 0.45 eV off the gap in the median, and up to 1.7. r²SCAN's own gap is 2.91 eV, and its least direct gap is 3.22 eV. Here k is in the reciprocal axes of the conventional cell."]}, "run_times": {"this_calculation": ["r²SCAN0 single point with band energies (33 atoms, 3×3×3 k-mesh, bands at 4 k-points): 2.2 min on 16 vCPUs (AMD EPYC)."]}}